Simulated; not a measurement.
{"formula": "AgSeS", "space_group": "P2/m", "property": "orbital make-up of the electronic states", "method": {"name": "r²SCAN, with Löwdin's projections of the states", "program": "our DFT code", "known_error": "In our tests on 61 crystals, our DFT code and VASP agreed within 0.05 eV on a centre and 1 point on a share nine times in ten, but another choice of orbitals often changes a share by 10 to 60% of itself, and typically moves a centre by 0.1 eV, or by 0.3 for an early metal's d and 0.7 for a metal's p."}, "notes": ["Our DFT code projects the states on free atoms' orbitals, made orthogonal by Löwdin's method, and our own script averages over energy, so counts and shares are approximate.", "A shell's centre is the mean energy of the middle 80% of its filled states, over all its element's atoms, and its marks are the means around their 10% and 90% points. Its count includes its share of the bonds, so a formally empty shell has one too.", "Energies are from the Fermi level, and states are counted down to −12 eV, or −17 for Se 4p and S 3p. A shell may have gaps between its marks, so its centre is a mean and needn't be a level. Weight in a distant band can pull a mark far out, and the centre too.", "Densities of states are of both spins, and are converged to about 5%, except beside narrow peaks and in dips. Those at the Fermi level are averaged over about 0.1 eV, so beside a steep edge they take in its tail.", "The rest of the states lies in shells that aren't named, such as most elements' outer s, or in no orbital, as between the atoms. Most metals' empty p shells aren't projected on, so their neighbours' counts and shares take in part of that weight.", "These states are calculated without spin–orbit coupling, which would split Se 4p."], "caution": "The crystal's structure or ground state is in some doubt; see the notes after the results.", "structure": {"cell": {"a": 5.354, "b": 4.086, "c": 6.726, "beta": 109.33}, "sites": [["Ag", "1a", 0, 0, 0], ["Ag", "1h", 0.5, 0.5, 0.5], ["Se", "2m", 0.1585, 0, 0.4191], ["S", "2n", 0.3589, 0.5, 0.0682]], "relaxed_in": "r²SCAN", "starting_structure": "a calculated one from the Alexandria database"}, "values": {"filled_shells": {"Ag 4d": {"electrons_per_atom": 9.7, "centre_eV": -4.19, "lower_mark_eV": -5.5, "upper_mark_eV": -2.6}, "Se 4p": {"electrons_per_atom": 4.3, "centre_eV": -3.65, "lower_mark_eV": -6.7, "upper_mark_eV": -0.9}, "S 3p": {"electrons_per_atom": 4.4, "centre_eV": -3.8, "lower_mark_eV": -7.4, "upper_mark_eV": -0.7}}, "states_at_the_fermi_level_per_eV_per_atom": 0.46, "mean_states_per_eV_per_atom_in_ranges_from_the_fermi_level": {"−1.5 to 0 eV": 0.44, "−0.3 to 0 eV": 0.48, "0 to 0.3 eV": 0.42, "0 to 1.5 eV": 0.23}, "shares_at_the_fermi_level_percent": {"S 3p": 44, "Se 4p": 38, "Ag 4d": 14, "the rest": 5}, "states_at_the_fermi_level_per_eV_per_atom_of_its_element": {"Ag 4d": 0.2, "Se 4p": 0.53, "S 3p": 0.61}}, "ground_state": {"method": "r²SCAN", "program": "our DFT code", "energy_above_hull_meV_per_atom": 43, "magnetic_order": "none"}, "notes_on_the_results": {"notes": ["Within 1.5 eV of the Fermi level the density of states, per eV and atom and averaged over about 0.1 eV, is highest (0.56) at the lower end of that range. Within 1.5 eV of the Fermi level it is lowest (0.024) at +1.25 eV.", "The remaining notes are on the crystal's structure and ground state.", "Another structure of this formula, one from Alexandria in space group P2/m too but with its atoms arranged differently, lies 28 meV per atom below the crystal."]}, "run_times": {"this_property": ["Our DFT code, r²SCAN single point with density of states (6 atoms, 378 k-points, 2,288-point k-mesh for the density of states): 32 s on 16 vCPUs (Intel Xeon)."]}}